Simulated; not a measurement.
{"material": "amorphous SiO₂/largely crystalline HfO₂ with an oxide layer of 50% In and 50% Nb, at 10.9×10¹⁴ cations/cm²", "family": "thinner and thicker dipole layers between amorphous silica and largely crystalline hafnia", "design": {"dopant": "Nb", "codopant": "In", "share": 50, "cations": 12}, "added_cations_1e14_per_cm2": {"In": 5.44, "Nb": 5.44}, "method": "Learned potentials made this structure. NEP89 quenched the two films, and PET-MAD relaxed them, and then, with every mass set to 25 u, melted the middle of the stack at 5000 K, held it at 3200 K for 4.5 ps, cooled it to 1400 K in 9 ps and then to 100 K, and relaxed it. r²SCAN at 500 eV (PAW, Γ point, dipole correction) then relaxed it for up to 12 steps, towards 0.12 eV/Å. Atoms tagged 0 stayed where the potentials put them, and those tagged 2 moved as one body. The undoped stacks' and crystalline oxides' values were calculated beforehand in the DFT code, with the same PAW files. A threshold shift is the vacuum step of a blank, which is the same stack with a layer of HfO₂, less this stack's. The blank's layer has as many cations as this one. What HSE06 adds to the blank is taken from a blank with eight. No cell was tested for whether bonds still join the silica to the hafnia.", "check_against_measurements": "At this dose the method failed its check. With La, Al and Y, mean shifts from the blank were 0.37 V off, where predicting no shift gives 0.29, though the three came out in the measured order. From the stack with no layer, which wasn't the check's zero, they were 0.20 V off. The measured values were interpolated or scaled from other doses, and the other elements and quantities are unchecked at this one. No measured shift was compared for In. No measured shift was compared for Nb.", "limits": "There is no silicon channel, gate metal or fixed charge, and the layer was put at the interface by hand. The potentials have no explicit long-range electrostatics. PET-MAD's energies favour large dipoles more than r²SCAN's do, so it probably exaggerates differences between layers. The slab's free faces can set its gap. The melt's height is fixed by an assumed volume for each oxide, which the added thickness mostly repeats.", "note": "This is one small glass. Its step scatters from glass to glass by 0.6 to 1.2 V, depending on the layer, so only the mean of many is a prediction. A state's shares are as the DFT code divides it among the atoms, and another division would give other shares.", "zero_of_the_shifts": "The blank only adds HfO₂ to HfO₂, which should shift nothing, yet its vacuum step lies 0.41 ± 0.05 V from that of the stack with no layer, for an unknown cause. So the zero of these shifts is unsure by about that much, and those from the blank were mostly more negative than the measured ones. This layer's mean shift is negative from the blank and positive from the stack with no layer, so the calculation doesn't show which way it moves a threshold.", "threshold_shift_of_all_cells_V": {"mean": -0.185, "standard_error": 0.071, "cells": 127, "mean_from_the_stack_with_no_layer": 0.226}, "r2SCAN": {"vacuum_step_hafnia_less_silica_eV": -0.702, "slab_gap_eV": 2.798, "highest_filled_state_shares": {"O": 0.95, "Si": 0.0, "Hf": 0.05, "Nb": 0.0, "In": 0.0}, "lowest_empty_state_shares": {"O": 0.45, "Si": 0.02, "Hf": 0.01, "Nb": 0.22, "In": 0.31}, "threshold_shift_V": -0.768, "largest_force_left_eV_per_angstrom": 0.102, "dopants": {"In": {"effective_coordination_number": 4.77, "oxygen_bond_angstrom": 2.115, "share_of_its_oxygens_on_Si": 0.33, "share_of_its_oxygens_on_Hf": 0.33}, "Nb": {"effective_coordination_number": 4.82, "oxygen_bond_angstrom": 1.933, "share_of_its_oxygens_on_Si": 0.38, "share_of_its_oxygens_on_Hf": 0.15}}, "Si_O_Si_bridges": 39, "oxygens_on_one_Si": 18, "O_O_bonds": 0}, "structure_from_the_learned_potentials": {"cell_angstrom": [10.5, 10.5, 31.0], "elements": "O O O O O Si Si O Si Si Si O Si Si O O O Si O Si Si O O Si Si Si O O O O O Si O O O O O O O O Si O O O Si O O O O O O O O Si O O O Si Si O Si Si Si O Si O Si O O O O O Hf O O O Hf O Hf O O O O O O O Hf O O O Hf Hf O O O O Hf O O O O O O Hf Hf O Hf O Hf O O Hf O O Hf Hf O O Hf O Hf O Hf O Hf O Hf O O Hf O Hf O O Hf O O O O O O O Hf Hf Nb O O Nb In O Nb O O In O O Nb O O O O Nb O O O O In O O O Nb O O O In In In O O O", "tags": "101011000000111100101101001100010011001110100001010111001011010010110110211222221212112212212221212111111112222111222112211211122212121221211211111111111111111111111111111111111111", "positions_angstrom": [[9.407, 7.413, 10.448], [6.463, 9.793, 5.342], [8.153, 6.05, 12.415], [7.145, 3.904, 5.723], [5.757, 3.537, 13.736], [9.292, 0.823, 9.083], [5.062, 9.721, 6.18], [4.737, 3.018, 6.266], [2.286, 0.317, 6.26], [1.471, 7.931, 7.529], [6.609, 5.971, 8.615], [3.157, 4.156, 7.996], [3.438, 6.487, 10.935], [8.564, 6.1, 10.831], [1.109, 8.161, 9.148], [10.017, 7.874, 13.943], [5.326, 6.929, 8.241], [5.747, 4.28, 6.458], [7.806, 1.044, 14.379], [3.699, 2.698, 7.456], [0.008, 8.612, 10.264], [4.683, 5.599, 11.387], [3.79, 0.089, 5.624], [1.076, 8.024, 18.086], [8.681, 3.822, 6.291], [6.807, 9.943, 8.61], [9.786, 9.984, 9.823], [3.802, 7.879, 10.123], [4.597, 8.189, 6.071], [6.177, 4.528, 8.009], [0.676, 4.201, 8.635], [3.848, 1.767, 10.112], [8.748, 3.639, 7.911], [8.982, 10.395, 5.403], [2.724, 7.057, 12.298], [7.051, 6.021, 10.169], [1.889, 9.407, 6.972], [8.011, 6.479, 7.895], [9.731, 2.197, 9.83], [7.659, 0.751, 9.058], [2.17, 4.142, 9.288], [4.516, 2.015, 8.675], [9.444, 0.404, 16.485], [9.978, 0.842, 7.619], [9.97, 1.032, 6.004], [5.452, 10.163, 7.72], [8.366, 7.775, 5.58], [2.449, 2.704, 10.078], [2.732, 6.909, 7.277], [0.561, 8.973, 11.759], [0.962, 0.732, 5.396], [9.865, 2.497, 14.97], [2.454, 2.565, 14.066], [0.348, 9.14, 13.361], [9.45, 2.54, 5.644], [2.49, 1.681, 7.134], [10.23, 0.027, 13.913], [7.912, 9.303, 5.921], [2.231, 2.884, 15.619], [3.728, 0.122, 10.348], [9.066, 6.73, 6.635], [4.574, 9.231, 10.628], [4.341, 6.862, 6.931], [4.889, 5.607, 6.026], [9.337, 0.958, 14.915], [9.337, 5.275, 5.953], [9.734, 3.695, 9.192], [4.774, 2.391, 11.241], [0.046, 7.358, 6.965], [2.416, 5.498, 10.145], [9.288, 4.732, 10.359], [7.828, 9.237, 7.555], [9.631, 9.449, 24.118], [9.459, 5.925, 22.027], [6.638, 4.36, 19.962], [0.244, 0.7, 23.838], [6.962, 7.699, 25.209], [5.811, 2.449, 25.648], [4.372, 2.447, 24.128], [3.003, 9.441, 25.59], [1.651, 9.448, 21.514], [0.559, 5.95, 25.654], [8.045, 2.823, 16.785], [5.812, 5.953, 25.648], [1.218, 0.915, 19.461], [6.451, 8.022, 20.685], [6.963, 4.2, 25.214], [3.002, 5.944, 25.602], [4.074, 7.699, 19.907], [0.244, 4.198, 23.841], [9.628, 2.45, 24.121], [0.165, 5.837, 20.331], [2.966, 0.698, 23.643], [5.491, 4.197, 23.832], [3.003, 2.44, 25.607], [4.187, 9.448, 21.894], [9.63, 5.95, 24.117], [4.083, 2.421, 22.0], [0.559, 2.447, 25.658], [3.13, 6.496, 14.73], [6.886, 5.905, 21.831], [9.097, 5.394, 15.047], [9.315, 4.22, 20.033], [2.655, 0.644, 21.405], [2.706, 7.782, 21.448], [1.887, 1.542, 16.439], [8.18, 0.815, 21.484], [5.493, 7.696, 23.823], [4.374, 5.946, 24.128], [2.969, 7.685, 23.642], [8.25, 2.453, 25.586], [8.15, 7.599, 21.573], [1.596, 2.402, 21.55], [9.46, 2.435, 21.927], [1.711, 7.695, 25.227], [1.71, 4.194, 25.234], [8.219, 4.199, 23.629], [2.024, 9.264, 17.641], [0.122, 2.552, 20.065], [8.219, 0.704, 23.629], [6.96, 0.7, 25.211], [4.136, 5.992, 21.976], [2.758, 4.178, 21.472], [8.25, 9.45, 25.579], [8.016, 4.22, 21.563], [6.893, 2.558, 21.736], [0.799, 0.362, 17.622], [2.967, 4.187, 23.65], [0.56, 9.447, 25.655], [4.376, 9.446, 24.12], [1.622, 5.995, 21.723], [1.712, 0.695, 25.229], [5.162, 0.63, 13.729], [0.247, 7.7, 23.833], [5.429, 6.092, 20.391], [5.811, 9.449, 25.641], [8.251, 5.953, 25.581], [6.417, 0.414, 20.704], [8.221, 7.697, 23.626], [8.958, 9.462, 21.902], [8.948, 1.183, 19.611], [5.489, 0.699, 23.826], [5.386, 2.41, 20.382], [5.215, 9.477, 19.982], [9.795, 3.784, 16.453], [6.759, 9.446, 18.439], [6.226, 0.633, 16.286], [2.651, 5.679, 16.305], [4.172, 2.344, 13.116], [1.333, 7.392, 19.576], [6.225, 10.014, 14.683], [6.1, 4.457, 16.534], [10.135, 8.799, 17.954], [7.648, 0.811, 17.921], [6.435, 6.381, 14.325], [10.453, 2.793, 17.868], [7.143, 4.257, 18.062], [4.215, 4.204, 20.09], [3.971, 6.371, 17.309], [4.84, 8.56, 15.047], [9.057, 7.102, 19.846], [3.463, 8.16, 13.656], [4.046, 0.755, 19.884], [1.357, 4.25, 19.871], [6.514, 6.29, 18.373], [1.131, 4.176, 15.812], [6.167, 5.235, 12.645], [7.43, 8.897, 13.891], [8.836, 5.048, 17.593], [4.558, 8.962, 12.275], [8.383, 6.943, 14.436], [1.914, 9.131, 13.962], [7.752, 7.578, 16.173], [3.423, 3.852, 16.222], [8.17, 7.899, 18.183], [5.781, 6.641, 16.316], [6.561, 2.586, 15.337], [6.1, 9.311, 9.977], [6.359, 2.416, 18.542], [1.199, 6.696, 17.092]]}, "structure_after_r2SCAN": {"cell_angstrom": [10.5, 10.5, 31.0], "elements": "O O O O O Si Si O Si Si Si O Si Si O O O Si O Si Si O O Si Si Si O O O O O Si O O O O O O O O Si O O O Si O O O O O O O O Si O O O Si Si O Si Si Si O Si O Si O O O O O Hf O O O Hf O Hf O O O O O O O Hf O O O Hf Hf O O O O Hf O O O O O O Hf Hf O Hf O Hf O O Hf O O Hf Hf O O Hf O Hf O Hf O Hf O Hf O O Hf O Hf O O Hf O O O O O O O Hf Hf Nb O O Nb In O Nb O O In O O Nb O O O O Nb O O O O In O O O Nb O O O In In In O O O", "tags": "101011000000111100101101001100010011001110100001010111001011010010110110211222221212112212212221212111111112222111222112211211122212121221211211111111111111111111111111111111111111", "positions_angstrom": [[9.469, 7.456, 10.42], [6.463, 9.793, 5.342], [8.261, 6.117, 12.377], [7.145, 3.904, 5.723], [5.996, 3.571, 13.639], [9.3, 0.831, 9.09], [5.062, 9.721, 6.18], [4.737, 3.018, 6.266], [2.286, 0.317, 6.26], [1.471, 7.931, 7.529], [6.609, 5.971, 8.615], [3.157, 4.156, 7.996], [3.481, 6.468, 10.971], [8.615, 6.15, 10.792], [1.152, 8.18, 9.134], [10.214, 7.959, 13.896], [5.326, 6.929, 8.241], [5.747, 4.28, 6.458], [8.057, 1.152, 14.322], [3.699, 2.698, 7.456], [0.074, 8.649, 10.256], [4.737, 5.554, 11.36], [3.79, 0.089, 5.624], [1.42, 8.128, 17.948], [8.681, 3.822, 6.291], [6.807, 9.943, 8.61], [9.83, 10.011, 9.83], [3.823, 7.861, 10.145], [4.597, 8.189, 6.071], [6.177, 4.528, 8.009], [0.676, 4.201, 8.635], [3.862, 1.755, 10.112], [8.748, 3.639, 7.911], [8.982, 10.395, 5.403], [2.855, 7.05, 12.366], [7.082, 6.076, 10.162], [1.889, 9.407, 6.972], [8.011, 6.479, 7.895], [9.733, 2.21, 9.831], [7.669, 0.745, 9.059], [2.178, 4.143, 9.298], [4.516, 2.015, 8.675], [9.712, 0.521, 16.394], [9.978, 0.842, 7.619], [9.97, 1.032, 6.004], [5.452, 10.163, 7.72], [8.366, 7.775, 5.58], [2.468, 2.704, 10.078], [2.732, 6.909, 7.277], [0.717, 9.007, 11.708], [0.962, 0.732, 5.396], [10.162, 2.598, 14.868], [2.694, 2.666, 13.989], [0.558, 9.208, 13.312], [9.45, 2.54, 5.644], [2.49, 1.681, 7.134], [10.461, 0.118, 13.816], [7.912, 9.303, 5.921], [2.496, 2.946, 15.551], [3.746, 0.107, 10.348], [9.066, 6.73, 6.635], [4.601, 9.22, 10.618], [4.341, 6.862, 6.931], [4.889, 5.607, 6.026], [9.598, 1.073, 14.827], [9.337, 5.275, 5.953], [9.735, 3.7, 9.188], [4.858, 2.374, 11.172], [0.046, 7.358, 6.965], [2.437, 5.491, 10.173], [9.295, 4.764, 10.324], [7.828, 9.237, 7.555], [9.999, 9.613, 23.996], [9.824, 6.092, 21.904], [7.024, 4.546, 19.842], [0.612, 0.863, 23.717], [7.331, 7.863, 25.087], [6.179, 2.613, 25.526], [4.74, 2.611, 24.007], [3.371, 9.605, 25.469], [2.014, 9.6, 21.411], [0.927, 6.114, 25.532], [8.34, 2.969, 16.67], [6.18, 6.116, 25.526], [1.576, 1.048, 19.358], [6.816, 8.185, 20.57], [7.332, 4.364, 25.092], [3.37, 6.108, 25.48], [4.431, 7.864, 19.789], [0.613, 4.361, 23.72], [9.996, 2.613, 23.999], [0.534, 5.987, 20.215], [3.334, 0.862, 23.521], [5.86, 4.361, 23.71], [3.371, 2.604, 25.485], [4.553, 9.612, 21.772], [9.998, 6.113, 23.995], [4.449, 2.579, 21.885], [0.928, 2.61, 25.536], [3.543, 6.516, 14.737], [7.251, 6.068, 21.721], [9.347, 5.483, 14.954], [9.703, 4.369, 19.933], [3.021, 0.794, 21.303], [3.069, 7.937, 21.339], [2.129, 1.597, 16.336], [8.552, 0.966, 21.36], [5.861, 7.859, 23.701], [4.742, 6.109, 24.006], [3.337, 7.849, 23.521], [8.618, 2.617, 25.464], [8.516, 7.761, 21.454], [1.968, 2.563, 21.432], [9.832, 2.581, 21.798], [2.08, 7.858, 25.106], [2.078, 4.358, 25.112], [8.587, 4.363, 23.507], [2.356, 9.382, 17.519], [0.499, 2.706, 19.957], [8.587, 0.867, 23.507], [7.328, 0.864, 25.09], [4.494, 6.16, 21.853], [3.128, 4.341, 21.354], [8.618, 9.614, 25.457], [8.385, 4.383, 21.447], [7.268, 2.712, 21.601], [1.074, 0.441, 17.559], [3.335, 4.351, 23.528], [0.928, 9.611, 25.533], [4.744, 9.61, 23.998], [1.982, 6.15, 21.607], [2.08, 0.859, 25.108], [5.412, 0.633, 13.578], [0.615, 7.864, 23.712], [5.795, 6.259, 20.289], [6.18, 9.613, 25.52], [8.619, 6.117, 25.459], [6.79, 0.563, 20.576], [8.589, 7.861, 23.505], [9.319, 9.618, 21.776], [9.32, 1.309, 19.474], [5.858, 0.863, 23.705], [5.74, 2.538, 20.284], [5.569, 9.631, 19.864], [10.087, 3.902, 16.339], [7.099, 9.576, 18.314], [6.457, 0.766, 16.207], [2.979, 5.691, 16.294], [4.41, 2.366, 13.077], [1.683, 7.541, 19.449], [6.487, 10.118, 14.607], [6.369, 4.603, 16.439], [10.474, 8.904, 17.808], [7.966, 0.947, 17.811], [6.62, 6.468, 14.286], [10.765, 2.936, 17.759], [7.45, 4.413, 17.948], [4.599, 4.356, 19.991], [4.244, 6.386, 17.357], [5.073, 8.669, 15.02], [9.406, 7.236, 19.715], [3.658, 8.191, 13.678], [4.41, 0.911, 19.774], [1.741, 4.405, 19.742], [6.821, 6.442, 18.248], [1.44, 4.268, 15.729], [6.254, 5.339, 12.631], [7.636, 8.979, 13.778], [9.156, 5.178, 17.504], [4.686, 8.95, 12.253], [8.592, 7.016, 14.347], [2.108, 9.182, 13.937], [8.004, 7.698, 16.062], [3.722, 3.852, 16.184], [8.502, 8.019, 18.056], [5.989, 6.809, 16.257], [6.788, 2.704, 15.298], [6.119, 9.293, 9.961], [6.706, 2.57, 18.438], [1.515, 6.778, 16.987]]}, "run_times": ["melt and quench of 2 cells with the learned potential PET-MAD, 64 runs (180 atoms): 2,372 to 5,645 s each on 4 vCPUs (AMD EPYC, Intel Xeon).", "r²SCAN relaxation, 128 runs (180 atoms): 135 to 1,018 s each on 16 vCPUs (AMD EPYC, Intel Xeon).", "HSE06 single point, 4 runs (180 atoms): 771 to 895 s each on 16 vCPUs (AMD EPYC)."]}